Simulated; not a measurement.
{"formula": "Cs2NaAuBr6", "space_group": "I4/mmm", "property": "orbital make-up of the electronic states", "method": {"name": "r²SCAN+rVV10, with Löwdin's projections of the states", "program": "our DFT code", "known_error": "In our tests on 61 crystals, our DFT code and VASP agreed within 0.05 eV on a centre and 1 point on a share nine times in ten, but another choice of orbitals often changes a share by 10 to 60% of itself, and typically moves a centre by 0.1 eV, or by 0.3 for an early metal's d and 0.7 for a metal's p."}, "notes": ["Our DFT code projects the states on free atoms' orbitals, made orthogonal by Löwdin's method, and our own script averages over energy, so counts and shares are approximate.", "A shell's centre is the mean energy of the middle 80% of its filled states, over all its element's atoms, and its marks are the means around their 10% and 90% points. Its count includes its share of the bonds, so a formally empty shell has one too.", "Energies are from the valence-band top, and states are counted down to −12 eV, or −17 for Cs 5p and Br 4p. A shell may have gaps between its marks, so its centre is a mean and needn't be a level. Weight in a distant band can pull a mark far out, and the centre too.", "The shares of the highest filled and the lowest empty state are means over any states that are degenerate with them. Those within 0.3 eV can differ, since a flatter band nearby can outweigh that state.", "The rest of the states lies in shells that aren't named, such as most elements' outer s, or in no orbital, as between the atoms. Most metals' empty p shells aren't projected on, so their neighbours' counts and shares take in part of that weight.", "The empty d shell of Cs isn't projected on, so the other atoms' shares take in part of that weight.", "These states are calculated without spin–orbit coupling, which would split Au 5d, Br 4p and Cs 5p."], "caution": "The crystal's structure or ground state is in some doubt; see the notes after the results.", "values": {"filled_shells": {"Cs 5p": {"electrons_per_atom": 6.0, "centre_eV": -6.72, "lower_mark_eV": -6.8, "upper_mark_eV": -6.6}, "Au 5d": {"electrons_per_atom": 9.2, "centre_eV": -4.01, "lower_mark_eV": -5.6, "upper_mark_eV": -1.4}, "Br 4p": {"electrons_per_atom": 5.5, "centre_eV": -1.43, "lower_mark_eV": -4.0, "upper_mark_eV": -0.3}}, "shares_within_0.3_eV_of_the_valence_band_top_percent": {"Br 4p": 90, "Au 5d": 8, "the rest": 2}, "shares_within_0.3_eV_of_the_conduction_band_bottom_percent": {"Br 4p": 67, "Au 5d": 27, "the rest": 6}, "shares_of_the_highest_filled_state_percent": {"Br 4p": 87, "Au 5d": 11, "the rest": 1}, "shares_of_the_lowest_empty_state_percent": {"Br 4p": 65, "Au 5d": 26, "the rest": 9}}, "structure": {"cell": {"a": 7.576, "c": 11.856}, "sites": [["Cs", "4d", 0, 0.5, 0.25], ["Na", "2a", 0, 0, 0], ["Au", "2b", 0, 0, 0.5], ["Br", "4e", 0, 0, 0.2285], ["Br", "8h", 0.2709, 0.2709, 0]], "relaxed_in": "r²SCAN+rVV10", "starting_structure": "a calculated one from the Alexandria database"}, "ground_state": {"method": "r²SCAN+rVV10", "program": "our DFT code", "energy_above_hull_meV_per_atom": 50, "magnetic_order": "none"}, "notes_on_the_results": {"notes": ["The highest energy at which Cs 5p holds most of the states is −6.63 eV, and the next band begins 0.80 eV above that.", "The remaining notes are on the crystal's structure and ground state.", "In our tests on compounds of Rh, Ir, Pd, Pt or Au with oxygen or a halogen, so narrow a gap in r²SCAN+rVV10 was typically 45 to 65% narrower than HSE06's, which may itself be too wide."]}, "run_times": {"this_property": ["Our DFT code, r²SCAN+rVV10 single point with density of states (10 atoms, 5×5×5 k-mesh, 10×10×10 k-mesh for the density of states): 10 s on 16 vCPUs (AMD EPYC)."]}}